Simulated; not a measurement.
{"formula": "Sr2Pt3AgSi4", "space_group": "P-4m2", "property": "relaxed structure and formation energy", "method": {"name": "r²SCAN", "program": "dft", "known_error": "On alloys and other crystals with few anions or none in our tests, it missed measured formation enthalpies by 0.05 eV per atom and volumes by 1.5% on average. Its competing phases and elements may have used any of our builds. Put on one zero, their energies agreed within 0.13 meV per atom in nine of ten, but about one magnetic run in fifty ended in another state."}, "notes": ["A learned potential took the relaxation's first steps, and DFT finished it. No distortion of lower symmetry was looked for, except any that an order of spins or orbitals brings, so the crystal may be unstable against one.", "The values with spin–orbit coupling rest on a further run, with no atom moved. All the others leave it out.", "The hull is built from a list of measured and predicted phases of these elements, in the same method. Most of those were relaxed by a learned potential and then loosely by DFT, which in a few left the potential's cell as it was.", "In our tests the cohesive energies of 22 transition metals missed by 0.4 eV per atom on average, and a compound carries its elements' errors in proportion.", "The states at the Fermi level are averaged over about 0.1 eV.", "A label such as Pt1 counts that element's sites, in the structure's order.", "The formation energy is relative to fcc Sr (ferromagnetic in r²SCAN, unlike the real metal; the moments lower that metal by about 8 meV per Sr atom), fcc Pt, fcc Ag and diamond Si.", "Our list of phases has no other structure of this formula, so none was compared."], "structure": {"cell": {"a": 4.329, "c": 9.977}, "sites": [["Sr", "2g", 0, 0.5, 0.2549], ["Pt", "1a", 0, 0, 0], ["Pt", "2g", 0, 0.5, 0.6184], ["Ag", "1b", 0.5, 0.5, 0], ["Si", "1c", 0.5, 0.5, 0.5], ["Si", "1d", 0, 0, 0.5], ["Si", "2g", 0, 0.5, 0.8652]], "relaxed_in": "r²SCAN", "before_relaxation": {"source": "a calculated one from the Alexandria database", "space_group": "P-4m2", "cell": {"a": 4.346, "c": 10.063}, "sites": [["Sr", "2g", 0, 0.5, 0.2553], ["Pt", "1a", 0, 0, 0], ["Pt", "2g", 0, 0.5, 0.6189], ["Ag", "1b", 0.5, 0.5, 0], ["Si", "1c", 0.5, 0.5, 0.5], ["Si", "1d", 0, 0, 0.5], ["Si", "2g", 0, 0.5, 0.8651]]}}, "values": {"formation_energy_eV_per_atom": -0.804, "energy_above_hull_meV_per_atom": 35, "cohesive_energy_eV_per_atom": 5.02, "band_gap_eV": 0.0, "states_at_fermi_level_per_eV_per_atom": 0.4, "unenhanced_sommerfeld_coefficient_mJ_per_K2_per_mol_of_atoms": 0.95, "density_g_per_cm3": 8.71, "volume_Å3_per_atom": 18.7, "magnetic_order": "none", "formation_energy_with_spin_orbit_eV_per_atom": -0.797, "band_gap_with_spin_orbit_eV": 0.0, "states_at_fermi_level_with_spin_orbit_per_eV_per_atom": 0.39, "dimensions_of_bonding": 3, "is_polar": false, "nearest_neighbours_Å": {"Pt–Si": 2.46, "Ag–Si": 2.55, "Sr–Si": 3.27}, "neighbours": {"Sr": "8 Si (4 at 3.27 and 4 at 3.29 Å), 6 Pt (4 at 3.31 and 2 at 3.34 Å) and 2 Ag at 3.34 Å [1 more Si at 3.89 Å]", "Pt1": "4 Si at 2.55 Å, 4 Ag at 3.06 Å and 4 Sr at 3.34 Å", "Pt2": "5 Si (1 at 2.46 and 4 at 2.47 Å) and 4 Sr at 3.31 Å", "Ag": "4 Si at 2.55 Å, 4 Pt at 3.06 Å and 4 Sr at 3.34 Å", "Si1 and Si2": "4 Pt at 2.47 Å, 4 Si at 3.06 Å and 4 Sr at 3.27 Å", "Si3": "3 Pt (1 at 2.46 and 2 at 2.55 Å), 2 Ag at 2.55 Å and 4 Sr at 3.29 Å [1 more Sr at 3.89 Å]"}, "shortest_distances_of_other_pairs_Å": {"Pt–Pt": 3.87}, "lowest_mixture_of_other_formulas": [{"formula": "Sr2Pt3Si5", "space_group": "Ibam", "share_of_atoms": 0.5, "formation_energy_eV_per_atom": -0.847, "structure_is_from": "Alexandria"}, {"formula": "SrPt2Si2", "space_group": "C2/c", "share_of_atoms": 0.25, "formation_energy_eV_per_atom": -1.004, "structure_is_from": "our own calculations"}, {"formula": "SrPtSi", "space_group": "P2_13", "share_of_atoms": 0.15, "formation_energy_eV_per_atom": -1.095, "structure_is_from": "the Materials Project"}, {"formula": "Ag", "share_of_atoms": 0.1}], "energy_above_that_mixture_meV_per_atom": 35}, "notes_on_the_results": {"notes": ["No lower state came from starting with parallel spins."]}, "run_times": {"relaxation_and_ground_state": ["The learned potential PET-MAD, first guess at the structure, which DFT may not use (10 atoms): 14 s on 4 vCPUs (AMD EPYC).", "r²SCAN single point, 5 runs (10 atoms): from 10 s (192 k-points, light settings) to 22 s (486 k-points) on 4 vCPUs (AMD EPYC), summing to 89 s.", "r²SCAN relaxation (10 atoms, 196 k-points, 5 steps): 29 s on 4 vCPUs (AMD EPYC).", "r²SCAN relaxation (10 atoms, 486 k-points, 4 steps): 15 s on 16 vCPUs (AMD EPYC).", "r²SCAN single point with band energies (10 atoms, 256 k-points, bands at 126 k-points): 17 s on 16 vCPUs (AMD EPYC).", "r²SCAN single point with density of states (10 atoms, 147 k-points, 1,176-point k-mesh for the density of states): 26 s on 4 vCPUs (AMD EPYC).", "r²SCAN+SOC single point with density of states (10 atoms, 147 k-points, 1,176-point k-mesh for the density of states): 34 s on 16 vCPUs (AMD EPYC).", "Together these used 28 vCPU-minutes."]}}